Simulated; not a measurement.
{"subject": "A step of wet etching: the Si–Ge bond of Si(GeH₃)₂F–GeH₃, attacked in water by F⁻, with 3 further water molecules", "context": "The cluster is a free molecule that stands for one site of SiGe, with no lattice to hold it. The etchant is met in ammonium fluoride and buffered HF. Clusters and etchants are crossed systematically, so this needn't be a workable etch, and one step's rate isn't a film's etch rate.", "cluster_smiles": "F[Si:1]([GeH3])([GeH3])[GeH3:2]", "etchant_smiles": "[F-:3]", "numbered_atoms": "1 is the centre, 2 leaves it, and 3 or an atom like it attacks. Protons on N, O, S and halogens are free to move, so the names are of the starting forms.", "total_charge": -1, "method": {"search": "A learned potential (OrbMol-v2), with a correction for the solvent that we fitted to DFT, searched at random for the complexes, intermediates and saddles, with protons passing directly or by way of the other molecules. It kept only paths on which the named etchant breaks the named bond, though a water may bind the centre too, and which leave the cluster's other bonds whole. So an attack by another of the molecules, on another bond or on a capping group may be faster. Most of that search ran on a quicker network that we taught to copy the potential, which then refined the lowest. All structures are closed shells, so no path by way of radicals, or of the solid's own electrons and holes, was searched.", "structures_and_vibrations": "B3LYP-D4 in PySCF, in a C-PCM continuum of water with SMD's radii (but at least 2 Å for metals), then converged the lowest candidates, followed each saddle downhill to both its ends by relaxations in short steps, and gave the vibrations, by differences of its forces. Its basis is def2-SVP on H to F, and def2-TZVP on heavier atoms without the main groups' f functions, with diffuse functions on N, chalcogens and halogens. Every structure, vibration and energy here is from DFT or beyond. ", "energies": "Final energies are single points by PySCF, in the def2-TZVPD basis with density fitting, in SMD's continuum of water at 25 °C, with SMD18's radii for Br and I and at least 2 Å for each metal. Elements past Kr have def2's scalar-relativistic core potentials, and there is no other relativity, no spin–orbit coupling and no counterpoise correction. The second continuum is C-PCM, with 1.2 times the van der Waals radii (1.32 Å for H, and at least 2.4 Å for metals) and no surface tensions. The values in a vacuum are on the same structures. There most ions with two or more negative charges don't bind their last electrons, which only the basis holds in. CCSD(T) is a composite estimate of its basis limit in a vacuum, with ωB97M-V's solvation energy added: Hartree–Fock in quadruple zeta, MP2's correlation extrapolated from triple and quadruple zeta (both by PySCF), and Psi4's DLPNO-CCSD(T) less its local MP2 in triple zeta, with its normal cut-offs, but for a tight one on pairs and looser ones on triples. The bases are jun-cc-pV(n+d)Z for H, B to F and Al to Cl, cc-pwCVnZ for the d block, and aug-cc-pwCVnZ less its highest diffuse shell for the heavier p block, with core potentials from Cu on. The d block's outer cores and the heavier p block's d shells are correlated, and other cores are frozen. On 14 small reactions of ours, the local approximation was 0.014 eV (0.6% of their mean size) from canonical CCSD(T) on average, and at most 0.04 eV (3%), and bound every complex a little too weakly.", "charges_and_bond_orders": "Charges, Wiberg's bond orders (both in intrinsic atomic orbitals) and frontier levels are ωB97M-V's in SMD. Atoms are numbered by their lines in that point's own structure, and angles are in degrees.", "free_energies": "A free energy adds to each method's energy the zero-point and thermal terms of a rigid rotor and harmonic oscillator, with Grimme's free-rotor entropy for soft modes, at 1 mol/L. Each state is the lowest arrangement that was found for it, with no symmetry number or entropy of conformers, so values are for one bond. Changes of conformer and of hydrogen bonds, the moves of protons away from an intermediate's centre or within the reactants' and products' complexes, and a metal's uptake of water are all taken to be fast.", "barriers_and_rates": "The barrier is the largest rise in free energy along the path, from the separate reactants, their complex, or any intermediate that is reached before that rise's top. B3LYP-D4, with estimated thermal terms, judges which minima off the path are so reached. But where such a minimum seemed deep enough to raise the barrier, and its way in lay within about 30 kJ/mol of that top, ωB97M-V at 25 °C settles it for all methods. Every method's barrier is along the path that is lowest by ωB97M-V, which needn't be its own lowest. Rates are Eyring's, with no tunnelling or recrossing. The continuum is that of pure water at 25 °C at every temperature, which is a rough stand-in for a hot or concentrated bath, and its own entropy is counted in the energy. Bringing molecules together costs a gas's entropy here, so a barrier from the separate reactants probably grows too fast with temperature, by roughly 15 kJ/mol in 100 K, and these rates give no reliable activation energy."}, "known_errors": "These calculations missed their check against measurements, in every method. On 31 measured rates of molecules in water, ωB97M-V's barriers are 13 kJ/mol (17%) off on average, which is over a hundredfold in rate. It orders 49 of 53 clearly different pairs of molecules' rates rightly, but its differences are about as far off as the measured ones are large. Against 19 etch rates of Si, Ge and their compounds, each taken as one site's barrier, it's 27 kJ/mol (30%) off, and orders only 16 of 21 clear pairs rightly, so it doesn't predict selectivities. Its 22 activation energies are 30 kJ/mol (51%) too low on average. No molecule tested an oxidation, fluoride's attack on Si, or any bond of Si or Ge but Si–O, and nothing tested HfO₂, ZrO₂, a low-k film or any III–V compound but AlN. For bonds of Ge, ωB97M-V rightly makes SiGe slower than Si in TMAH, but with a barrier 40 kJ/mol (46%) too high. That of Ge in H₂O₂ is 57 (83%) too high, which wrongly makes it slower than Si there, though it really etches far faster. In our own tests, three new searches in place of the one, with an earlier and less thorough way of following them up, moved 102 barriers by 4 kJ/mol (6%) on average, 13 of them by over 10, and by at most 26. Converging and vibrating the structures again in a triple-zeta basis on every atom moved 21 smaller cases' barriers by 1.2 kJ/mol (1.4%) on average, and by at most 4. The forces leave out the grid's response. Adding it, on a finer grid, moved 34 structures' free energies by 0.3 kJ/mol on average (0.4% of a typical barrier), and by at most 3.", "separate_reactants": {"about": "The zero of every level is the cluster alone at 1 mol/L, and the etchant together with its waters at 1 mol/L, each in the continuum.", "cluster": {"centre": "Si2", "centre's_charge": 0.66, "centre's_neighbours": [{"atoms": "Si2–Ge5", "group": "GeH₃, which leaves", "length_ang": 2.396, "bond_order": 0.96, "charge": 0.22}, {"atoms": "Si2–F1", "group": "F", "length_ang": 1.655, "bond_order": 0.59, "charge": -0.59, "hydrogen_bonds_accepted": 0, "angle_from_the_leaving_atom": 107}, {"atoms": "Si2–Ge3", "group": "GeH₃", "length_ang": 2.396, "bond_order": 0.96, "charge": 0.22, "angle_from_the_leaving_atom": 111}, {"atoms": "Si2–Ge4", "group": "GeH₃", "length_ang": 2.395, "bond_order": 0.96, "charge": 0.22, "angle_from_the_leaving_atom": 112}], "highest_filled_eV": -9.369, "lowest_empty_eV": 0.853}, "etchant_with_its_waters": {"molecules": "F⁻ + 3 H₂O", "highest_filled_eV": -11.043, "imaginary_modes_counted_as_real_per_cm": ["44i"]}}, "mechanism": "associative: the centre takes a new group, and the bond breaks afterwards", "lowest_path_found": [{"point": "the reactants' complex", "molecules": "Ge₃SiH₉F + F⁻ + 3 H₂O", "free_energy_at_25_C_kJ_per_mol": {"ωB97M-V": 32.4, "PBE0-D3(BJ)": 38.0, "r²SCAN-D4": 35.1, "LC-ωPBE-D3(BJ)": 36.7, "ωB97M-V in C-PCM": 31.2}, "energy_without_thermal_terms_by_ωB97M-V_kJ_per_mol": -32.2, "centre": "Si2", "centre's_charge": 0.66, "centre's_neighbours": [{"atoms": "Si2–Ge5", "group": "GeH₃, which leaves", "length_ang": 2.394, "bond_order": 0.96, "charge": 0.23}, {"atoms": "Si2–F1", "group": "F", "length_ang": 1.679, "bond_order": 0.54, "charge": -0.62, "hydrogen_bonds_accepted": 0, "angle_from_the_leaving_atom": 103}, {"atoms": "Si2–Ge3", "group": "GeH₃", "length_ang": 2.395, "bond_order": 0.96, "charge": 0.22, "angle_from_the_leaving_atom": 115}, {"atoms": "Si2–Ge4", "group": "GeH₃", "length_ang": 2.393, "bond_order": 0.96, "charge": 0.22, "angle_from_the_leaving_atom": 116}], "imaginary_modes_counted_as_real_per_cm": ["14i"]}, {"point": "held point 1", "what": "No lower saddle was found for this part, in which Si2–F6 forms. In its place this is the structure relaxed with Si2–F6 held apart, from which DFT falls to the bonded side when it's let go.", "force_left_on_that_bond_eV_per_ang": 0.15, "free_energy_at_25_C_kJ_per_mol": {"ωB97M-V": 32.2, "PBE0-D3(BJ)": 35.7, "r²SCAN-D4": 32.8, "LC-ωPBE-D3(BJ)": 34.9, "ωB97M-V in C-PCM": 40.8}, "energy_without_thermal_terms_by_ωB97M-V_kJ_per_mol": -32.2, "note": "By ωB97M-V, with the thermal terms, it lies under a neighbouring minimum, and so is no barrier from that side.", "centre": "Si2", "centre's_charge": 0.66, "centre's_neighbours": [{"atoms": "Si2–Ge5", "group": "GeH₃, which leaves", "length_ang": 2.4, "bond_order": 0.96, "charge": 0.22}, {"atoms": "Si2–F1", "group": "F", "length_ang": 1.662, "bond_order": 0.58, "charge": -0.6, "hydrogen_bonds_accepted": 0, "angle_from_the_leaving_atom": 105}, {"atoms": "Si2–Ge3", "group": "GeH₃", "length_ang": 2.399, "bond_order": 0.96, "charge": 0.22, "angle_from_the_leaving_atom": 114}, {"atoms": "Si2–Ge4", "group": "GeH₃", "length_ang": 2.399, "bond_order": 0.96, "charge": 0.22, "angle_from_the_leaving_atom": 113}, {"atoms": "Si2–F6", "group": "F", "length_ang": 3.275, "bond_order": 0, "charge": -0.68, "hydrogen_bonds_accepted": 3, "angle_from_the_leaving_atom": 75}]}, {"point": "intermediate 1", "what": "an adduct", "molecules": "Ge₃SiH₉F₂⁻ + 3 H₂O", "free_energy_at_25_C_kJ_per_mol": {"ωB97M-V": 8.3, "PBE0-D3(BJ)": 18.9, "r²SCAN-D4": 12.7, "LC-ωPBE-D3(BJ)": 18.1, "ωB97M-V in C-PCM": 1.6}, "energy_without_thermal_terms_by_ωB97M-V_kJ_per_mol": -61.2, "centre": "Si2", "centre's_charge": 0.74, "centre's_neighbours": [{"atoms": "Si2–Ge5", "group": "GeH₃, which leaves", "length_ang": 2.395, "bond_order": 0.95, "charge": 0.2}, {"atoms": "Si2–F1", "group": "F", "length_ang": 1.959, "bond_order": 0.29, "charge": -0.63, "hydrogen_bonds_accepted": 2, "angle_from_the_leaving_atom": 85}, {"atoms": "Si2–Ge3", "group": "GeH₃", "length_ang": 2.395, "bond_order": 0.95, "charge": 0.2, "angle_from_the_leaving_atom": 119}, {"atoms": "Si2–Ge4", "group": "GeH₃", "length_ang": 2.396, "bond_order": 0.94, "charge": 0.2, "angle_from_the_leaving_atom": 119}, {"atoms": "Si2–F6", "group": "F", "length_ang": 1.747, "bond_order": 0.45, "charge": -0.67, "hydrogen_bonds_accepted": 0, "angle_from_the_leaving_atom": 95}]}, {"point": "saddle 1", "what": "Between the two ends of its descents, Si2–Ge5 breaks.", "unstable_mode_per_cm": "82i", "that_mode_mostly_changes": ["Si2–Ge5"], "free_energy_at_25_C_kJ_per_mol": {"ωB97M-V": 41.2, "PBE0-D3(BJ)": 54.7, "r²SCAN-D4": 46.1, "LC-ωPBE-D3(BJ)": 67.0, "ωB97M-V in C-PCM": 32.0}, "energy_without_thermal_terms_by_ωB97M-V_kJ_per_mol": -20.7, "centre": "Si2", "centre's_charge": 1.13, "centre's_neighbours": [{"atoms": "Si2–Ge5", "group": "GeH₃, which leaves", "length_ang": 3.134, "bond_order": 0.25, "charge": -0.32}, {"atoms": "Si2–F1", "group": "F", "length_ang": 1.67, "bond_order": 0.54, "charge": -0.62, "hydrogen_bonds_accepted": 0, "angle_from_the_leaving_atom": 170}, {"atoms": "Si2–Ge3", "group": "GeH₃", "length_ang": 2.386, "bond_order": 0.94, "charge": 0.18, "angle_from_the_leaving_atom": 82}, {"atoms": "Si2–Ge4", "group": "GeH₃", "length_ang": 2.386, "bond_order": 0.94, "charge": 0.18, "angle_from_the_leaving_atom": 83}, {"atoms": "Si2–F6", "group": "F", "length_ang": 1.645, "bond_order": 0.59, "charge": -0.59, "hydrogen_bonds_accepted": 0, "angle_from_the_leaving_atom": 74}]}, {"point": "intermediate 2", "what": "an intermediate with the bond broken and a new group on the centre", "molecules": "Ge₂SiH₆F₂ + GeH₃⁻ + 3 H₂O", "free_energy_at_25_C_kJ_per_mol": {"ωB97M-V": 39.7, "PBE0-D3(BJ)": 59.5, "r²SCAN-D4": 48.9, "LC-ωPBE-D3(BJ)": 70.8, "ωB97M-V in C-PCM": 26.7}, "energy_without_thermal_terms_by_ωB97M-V_kJ_per_mol": -23.4, "centre": "Si2", "centre's_charge": 1.2, "centre's_neighbours": [{"atoms": "Si2–Ge5", "group": "GeH₃, which leaves", "length_ang": 4.226, "bond_order": 0, "charge": -0.39}, {"atoms": "Si2–F1", "group": "F", "length_ang": 1.647, "bond_order": 0.59, "charge": -0.6, "hydrogen_bonds_accepted": 0, "angle_from_the_leaving_atom": 87}, {"atoms": "Si2–Ge3", "group": "GeH₃", "length_ang": 2.391, "bond_order": 0.94, "charge": 0.19, "angle_from_the_leaving_atom": 69}, {"atoms": "Si2–Ge4", "group": "GeH₃", "length_ang": 2.39, "bond_order": 0.94, "charge": 0.2, "angle_from_the_leaving_atom": 71}, {"atoms": "Si2–F6", "group": "F", "length_ang": 1.639, "bond_order": 0.6, "charge": -0.59, "hydrogen_bonds_accepted": 0, "angle_from_the_leaving_atom": 174}]}, {"point": "held point 2", "what": "No lower saddle was found for this part, in which Si2–O9 forms. In its place this is the structure relaxed with Si2–O9 held apart, from which DFT falls to the bonded side when it's let go.", "force_left_on_that_bond_eV_per_ang": 0.07, "free_energy_at_25_C_kJ_per_mol": {"ωB97M-V": 44.1, "PBE0-D3(BJ)": 58.9, "r²SCAN-D4": 48.9, "LC-ωPBE-D3(BJ)": 72.9, "ωB97M-V in C-PCM": 38.7}, "energy_without_thermal_terms_by_ωB97M-V_kJ_per_mol": -12.8, "note": "By ωB97M-V, with the thermal terms, it lies under a neighbouring minimum, and so is no barrier from that side.", "centre": "Si2", "centre's_charge": 1.22, "centre's_neighbours": [{"atoms": "Si2–Ge5", "group": "GeH₃, which leaves", "length_ang": 5.043, "bond_order": 0, "charge": -0.41}, {"atoms": "Si2–F1", "group": "F", "length_ang": 1.63, "bond_order": 0.62, "charge": -0.58, "hydrogen_bonds_accepted": 0, "angle_from_the_leaving_atom": 111}, {"atoms": "Si2–Ge3", "group": "GeH₃", "length_ang": 2.397, "bond_order": 0.94, "charge": 0.18, "angle_from_the_leaving_atom": 61}, {"atoms": "Si2–Ge4", "group": "GeH₃", "length_ang": 2.398, "bond_order": 0.94, "charge": 0.2, "angle_from_the_leaving_atom": 65}, {"atoms": "Si2–F6", "group": "F", "length_ang": 1.637, "bond_order": 0.61, "charge": -0.59, "hydrogen_bonds_accepted": 0, "angle_from_the_leaving_atom": 147}, {"atoms": "Si2–O9", "group": "OH₂", "length_ang": 3.368, "bond_order": 0, "charge": -0.82, "hydrogen_bonds_accepted": 0, "angle_from_the_leaving_atom": 44}]}, {"point": "intermediate 3", "what": "an intermediate with the bond broken and a new group on the centre", "molecules": "Ge₂SiH₈OF₂ + GeH₃⁻ + 2 H₂O", "free_energy_at_25_C_kJ_per_mol": {"ωB97M-V": 44.2, "PBE0-D3(BJ)": 59.0, "r²SCAN-D4": 47.4, "LC-ωPBE-D3(BJ)": 74.0, "ωB97M-V in C-PCM": 33.2}, "energy_without_thermal_terms_by_ωB97M-V_kJ_per_mol": -22.1, "centre": "Si2", "centre's_charge": 1.23, "centre's_neighbours": [{"atoms": "Si2–Ge5", "group": "GeH₃, which leaves", "length_ang": 5.7, "bond_order": 0, "charge": -0.39}, {"atoms": "Si2–F1", "group": "F", "length_ang": 1.7, "bond_order": 0.51, "charge": -0.64, "hydrogen_bonds_accepted": 0, "angle_from_the_leaving_atom": 141}, {"atoms": "Si2–Ge3", "group": "GeH₃", "length_ang": 2.395, "bond_order": 0.92, "charge": 0.16, "angle_from_the_leaving_atom": 45}, {"atoms": "Si2–Ge4", "group": "GeH₃", "length_ang": 2.396, "bond_order": 0.92, "charge": 0.17, "angle_from_the_leaving_atom": 111}, {"atoms": "Si2–F6", "group": "F", "length_ang": 1.647, "bond_order": 0.59, "charge": -0.6, "hydrogen_bonds_accepted": 0, "angle_from_the_leaving_atom": 99}, {"atoms": "Si2–O9", "group": "OH₂", "length_ang": 2.075, "bond_order": 0.31, "charge": -0.74, "hydrogen_bonds_accepted": 0, "angle_from_the_leaving_atom": 43}]}, {"point": "saddle 2", "what": "Between the two ends of its descents, H19 moves from O9 to Ge5.", "unstable_mode_per_cm": "1193i", "that_mode_mostly_changes": ["O9–H19", "Ge5–H19"], "free_energy_at_25_C_kJ_per_mol": {"ωB97M-V": 51.6, "PBE0-D3(BJ)": 62.7, "r²SCAN-D4": 44.0, "LC-ωPBE-D3(BJ)": 71.8, "ωB97M-V in C-PCM": 39.5}, "energy_without_thermal_terms_by_ωB97M-V_kJ_per_mol": -4.9, "centre": "Si2", "centre's_charge": 1.26, "centre's_neighbours": [{"atoms": "Si2–Ge5", "group": "GeH₃, which leaves", "length_ang": 4.248, "bond_order": 0, "charge": -0.15}, {"atoms": "Si2–F1", "group": "F", "length_ang": 1.749, "bond_order": 0.46, "charge": -0.66, "hydrogen_bonds_accepted": 0, "angle_from_the_leaving_atom": 138}, {"atoms": "Si2–Ge3", "group": "GeH₃", "length_ang": 2.404, "bond_order": 0.9, "charge": 0.14, "angle_from_the_leaving_atom": 133}, {"atoms": "Si2–Ge4", "group": "GeH₃", "length_ang": 2.404, "bond_order": 0.9, "charge": 0.12, "angle_from_the_leaving_atom": 71}, {"atoms": "Si2–F6", "group": "F", "length_ang": 1.659, "bond_order": 0.58, "charge": -0.6, "hydrogen_bonds_accepted": 0, "angle_from_the_leaving_atom": 69}, {"atoms": "Si2–O9", "group": "OH₂", "length_ang": 1.854, "bond_order": 0.45, "charge": -0.8, "hydrogen_bonds_accepted": 0, "angle_from_the_leaving_atom": 41}], "other_changing_bonds": [{"atoms": "Ge5–H19", "length_ang": 1.873, "bond_order": 0.52}, {"atoms": "O9–H19", "length_ang": 1.233, "bond_order": 0.4}]}, {"point": "the products' complex", "molecules": "Ge₂SiH₇OF₂⁻ + GeH₄ + 2 H₂O", "free_energy_at_25_C_kJ_per_mol": {"ωB97M-V": -73.8, "PBE0-D3(BJ)": -46.2, "r²SCAN-D4": -65.0, "LC-ωPBE-D3(BJ)": -56.9, "ωB97M-V in C-PCM": -81.2}, "energy_without_thermal_terms_by_ωB97M-V_kJ_per_mol": -135.6, "centre": "Si2", "centre's_charge": 1.26, "centre's_neighbours": [{"atoms": "Si2–Ge5", "group": "GeH₄, which leaves", "length_ang": 4.549, "bond_order": 0, "charge": 0.39}, {"atoms": "Si2–F1", "group": "F", "length_ang": 1.791, "bond_order": 0.4, "charge": -0.64, "hydrogen_bonds_accepted": 1}, {"atoms": "Si2–Ge3", "group": "GeH₃", "length_ang": 2.406, "bond_order": 0.89, "charge": 0.12}, {"atoms": "Si2–Ge4", "group": "GeH₃", "length_ang": 2.403, "bond_order": 0.89, "charge": 0.14}, {"atoms": "Si2–F6", "group": "F", "length_ang": 1.749, "bond_order": 0.45, "charge": -0.67, "hydrogen_bonds_accepted": 0}, {"atoms": "Si2–O8", "group": "OH", "length_ang": 1.696, "bond_order": 0.69, "charge": -0.87, "hydrogen_bonds_accepted": 1}], "imaginary_modes_counted_as_real_per_cm": ["34i"]}], "barrier": {"at_25_C_kJ_per_mol": {"ωB97M-V": 51.6, "PBE0-D3(BJ)": 62.7, "r²SCAN-D4": 48.9, "LC-ωPBE-D3(BJ)": 74.0, "ωB97M-V in C-PCM": 40.8}, "range_over_the_methods_kJ_per_mol": 33.2, "that_range_as_percent_of_ωB97M-V's_barrier": 64, "by_ωB97M-V_it_runs": "from the separate reactants to saddle 2", "its_parts_by_ωB97M-V_kJ_per_mol": {"energy_in_a_vacuum": -83.3, "the_continuum": 78.4, "zero_point_energy": -4.7, "thermal_enthalpy": -2.8, "minus_T_times_entropy": 64.0}, "the_same_rise_by_the_structures'_B3LYP-D4_kJ_per_mol": 80.5}, "rates": [{"celsius": 25, "barrier_by_ωB97M-V_kJ_per_mol": 51.6, "log10_of_the_rate_per_second_with_1_mol_per_L_of_etchant": {"ωB97M-V": 3.8, "PBE0-D3(BJ)": 1.8, "r²SCAN-D4": 4.2, "LC-ωPBE-D3(BJ)": -0.2, "ωB97M-V in C-PCM": 5.6}, "log10_of_the_dilute_rate_constant_from_the_separate_reactants_by_ωB97M-V_L_per_mol_s": 3.8}, {"celsius": 80, "barrier_by_ωB97M-V_kJ_per_mol": 62.8, "log10_of_the_rate_per_second_with_1_mol_per_L_of_etchant": {"ωB97M-V": 3.6, "PBE0-D3(BJ)": 1.9, "r²SCAN-D4": 4.1, "LC-ωPBE-D3(BJ)": 0.3, "ωB97M-V in C-PCM": 5.3}}], "another_path": {"mechanism": "associative: the centre takes a new group, and the bond breaks afterwards", "points": ["the reactants' complex", "held point 1", "intermediate 1", "saddle 1", "intermediate 2", {"point": "saddle 3", "what": "Between the two ends of its descents, Si2–O9 forms and H19 moves from O9 to Ge5.", "unstable_mode_per_cm": "945i", "that_mode_mostly_changes": ["O9–H19", "Ge5–H19"], "free_energy_at_25_C_kJ_per_mol": {"ωB97M-V": 55.8, "PBE0-D3(BJ)": 66.4, "r²SCAN-D4": 49.2, "LC-ωPBE-D3(BJ)": 77.2, "ωB97M-V in C-PCM": 46.3}, "energy_without_thermal_terms_by_ωB97M-V_kJ_per_mol": 0.9, "centre": "Si2", "centre's_charge": 1.23, "centre's_neighbours": [{"atoms": "Si2–Ge5", "group": "GeH₃, which leaves", "length_ang": 4.355, "bond_order": 0, "charge": -0.16}, {"atoms": "Si2–F1", "group": "F", "length_ang": 1.651, "bond_order": 0.59, "charge": -0.6, "hydrogen_bonds_accepted": 0, "angle_from_the_leaving_atom": 63}, {"atoms": "Si2–Ge3", "group": "GeH₃", "length_ang": 2.397, "bond_order": 0.92, "charge": 0.16, "angle_from_the_leaving_atom": 127}, {"atoms": "Si2–Ge4", "group": "GeH₃", "length_ang": 2.397, "bond_order": 0.92, "charge": 0.16, "angle_from_the_leaving_atom": 73}, {"atoms": "Si2–F6", "group": "F", "length_ang": 1.716, "bond_order": 0.49, "charge": -0.65, "hydrogen_bonds_accepted": 0, "angle_from_the_leaving_atom": 138}, {"atoms": "Si2–O9", "group": "OH₂", "length_ang": 1.986, "bond_order": 0.36, "charge": -0.74, "hydrogen_bonds_accepted": 1, "angle_from_the_leaving_atom": 40}], "other_changing_bonds": [{"atoms": "Ge5–H19", "length_ang": 1.9, "bond_order": 0.49}, {"atoms": "O9–H19", "length_ang": 1.201, "bond_order": 0.43}]}, "the products' complex"], "barrier_at_25_C_kJ_per_mol": {"ωB97M-V": 55.8, "PBE0-D3(BJ)": 66.4, "r²SCAN-D4": 49.2, "LC-ωPBE-D3(BJ)": 77.2, "ωB97M-V in C-PCM": 46.3}}, "net_reaction": {"about": "That bond's reaction with the neutral reagent, between separate molecules in the continuum with no explicit water, each at 1 mol/L but for water, which is pure. Against eight measured equilibria, ωB97M-V's net reactions are 28 kJ/mol (109%) too favourable for the four in which HF replaces a borate's OH, and 6 (47%) off on average for the rest. Against the NBS tables (Wagman et al., J. Phys. Chem. Ref. Data 11, Suppl. 2, 1982), ωB97M-V in SMD hydrates a lone HF 14 kJ/mol (43%) too weakly, and a water 4 kJ/mol (16%) too strongly, which by itself makes the side with HF too high.", "smiles": "F + F[Si]([GeH3])([GeH3])[GeH3] >> F[Si](F)([GeH3])[GeH3] + [GeH4]", "free_energy_at_25_C_kJ_per_mol": {"ωB97M-V": -117.3, "PBE0-D3(BJ)": -97.6, "r²SCAN-D4": -114.2, "LC-ωPBE-D3(BJ)": -105.8, "CCSD(T)": -111.4, "ωB97M-V in C-PCM": -117.3}, "energy_without_thermal_terms_by_ωB97M-V_kJ_per_mol": -107.8}, "other_saddles_or_held_points": {"about": "These are the structures' own B3LYP-D4 energies, with no thermal terms, above the reactants' complex. None is on the paths above.", "list": [{"between": ["intermediate 3", "an intermediate with the bond broken and a new group on the centre"], "is_a_saddle": true, "energy_kJ_per_mol": 49.9, "changing_bonds_ang": ["O–H 1.22", "O–H 1.20"]}, {"between": ["intermediate 2", "an intermediate with the bond broken and a new group on the centre"], "is_a_saddle": true, "energy_kJ_per_mol": 58.6, "changing_bonds_ang": ["Si–O 1.86", "O–H 1.16", "O–H 1.26"]}]}, "starts_in_the_search": 8815, "series": ["Si–GeH₃, with F or GeH₃ on the centre, in which what changes is the number of GeH₃ groups on the centre", "MF with three M′H₃ groups, one of which leaves, in which what changes is the elements M and M′", "Si(GeH₃)₂F–GeH₃ with each etchant"], "structures_ang": {"the separate cluster": ["F 1.258 -1.855 0.290", "Si 0.337 -0.497 0.077", "Ge -1.659 -1.155 -1.074", "Ge 1.637 1.043 -1.218", "Ge -0.161 0.382 2.250", "H -2.475 -2.159 -0.235", "H -1.324 -1.802 -2.434", "H -2.522 0.098 -1.321", "H 2.942 1.413 -0.484", "H 1.994 0.439 -2.591", "H 0.812 2.326 -1.440", "H 1.132 0.722 3.018", "H -0.990 1.671 2.082", "H -0.981 -0.627 3.080"], "the reactants' complex": ["F 1.042 2.350 2.320", "Si 0.840 1.390 0.958", "Ge 1.175 -0.813 1.836", "Ge -1.398 1.910 0.289", "Ge 2.566 2.160 -0.512", "F -1.080 -2.070 -1.211", "O -0.569 -4.069 0.353", "O -3.359 -0.969 -1.787", "O 0.562 -0.110 -1.245", "H 2.036 -1.687 0.904", "H 1.893 -0.719 3.202", "H -0.169 -1.537 2.067", "H -1.476 2.299 -1.201", "H -2.338 0.708 0.521", "H -1.944 3.095 1.120", "H 3.623 1.062 -0.756", "H 3.287 3.385 0.098", "H 1.991 2.580 -1.880", "H -0.226 -3.667 1.165", "H -0.764 -3.291 -0.242", "H -2.487 -1.398 -1.557", "H -3.383 -0.173 -1.236", "H -0.085 -0.880 -1.224", "H 0.265 0.443 -1.982"], "held point 1": ["F -2.450 -0.592 2.314", "Si -1.260 -0.297 1.192", "Ge -1.236 -2.253 -0.196", "Ge 0.739 0.012 2.481", "Ge -1.964 1.686 0.039", "F 1.086 0.249 -1.027", "O 3.003 -1.335 -0.308", "O 1.661 2.760 -0.782", "O 0.013 -0.347 -3.304", "H 0.194 -2.739 -0.486", "H -1.953 -1.996 -1.538", "H -1.995 -3.385 0.533", "H 0.343 0.305 3.946", "H 1.618 -1.256 2.474", "H 1.576 1.193 1.960", "H -3.461 1.931 0.333", "H -1.785 1.552 -1.484", "H -1.179 2.925 0.519", "H 2.251 -0.730 -0.565", "H 2.804 -1.590 0.605", "H 0.903 3.159 -0.331", "H 1.421 1.794 -0.864", "H 0.409 -0.127 -2.414", "H -0.739 -0.920 -3.098"], "intermediate 1": ["F 0.575 0.410 0.228", "Si -1.230 0.947 -0.315", "Ge -1.417 1.848 1.896", "Ge -1.599 -1.395 -0.663", "Ge -0.128 2.232 -2.009", "F -2.840 1.418 -0.801", "O 2.924 -2.631 0.709", "O 2.239 -0.913 -1.430", "O 1.025 -1.262 2.293", "H -0.190 2.714 2.270", "H -1.497 0.729 2.963", "H -2.673 2.734 2.089", "H -1.377 -2.207 0.637", "H -3.028 -1.726 -1.160", "H -0.616 -1.979 -1.708", "H -1.080 3.204 -2.750", "H 1.024 3.085 -1.424", "H 0.510 1.327 -3.090", "H 2.761 -2.105 -0.105", "H 2.289 -2.240 1.348", "H 1.651 -1.382 -2.041", "H 0.830 -0.618 1.573", "H 1.625 -0.390 -0.864", "H 0.221 -1.800 2.351"], "saddle 1": ["F -0.572 0.354 -3.162", "Si 0.137 0.826 -1.725", "Ge -1.763 1.411 -0.406", "Ge 1.629 -0.984 -1.292", "Ge 1.682 2.138 0.665", "F 0.902 2.140 -2.354", "O -1.835 -2.138 -1.267", "O -1.262 -2.546 1.402", "O 0.331 -0.593 2.499", "H -3.087 1.127 -1.161", "H -1.780 0.613 0.908", "H -1.735 2.916 -0.066", "H 3.092 -0.512 -1.414", "H 1.422 -2.138 -2.309", "H 1.413 -1.553 0.119", "H 3.200 2.278 0.209", "H 1.966 2.159 2.234", "H 1.304 3.678 0.531", "H -1.596 -2.272 -0.319", "H -1.106 -2.537 -1.763", "H -2.092 -2.541 1.901", "H -0.719 -1.824 1.803", "H 0.610 0.050 1.816", "H -0.141 -0.054 3.152"], "intermediate 2": ["F 2.988 0.814 1.513", "Si 1.814 1.188 0.420", "Ge 1.907 -0.511 -1.260", "Ge -0.107 1.783 1.711", "Ge -0.170 -2.329 1.668", "F 2.475 2.555 -0.196", "O -2.040 0.267 -2.057", "O -0.059 2.056 -1.418", "O -2.935 -1.164 0.097", "H 0.554 -1.223 -1.406", "H 2.281 0.128 -2.614", "H 2.984 -1.558 -0.903", "H -0.303 3.313 1.643", "H 0.092 1.385 3.188", "H -1.374 1.098 1.180", "H 0.152 -2.700 3.195", "H 0.911 -1.145 1.604", "H 0.832 -3.424 1.064", "H -2.345 -0.274 -1.284", "H -1.658 -0.378 -2.672", "H -0.765 1.401 -1.647", "H -2.167 -1.569 0.589", "H 0.413 2.212 -2.249", "H -3.480 -1.922 -0.168"], "held point 2": ["F -1.366 1.086 2.552", "Si -0.792 -0.428 2.364", "Ge 1.532 -0.325 1.787", "Ge -2.354 -1.742 1.106", "Ge 0.558 -1.291 -2.417", "F -0.835 -0.992 3.900", "O 1.668 1.962 -2.092", "O 0.341 3.039 0.064", "O -1.450 0.968 -0.629", "H 2.075 -1.766 1.731", "H 1.761 0.360 0.436", "H 2.271 0.448 2.899", "H -1.744 -2.151 -0.242", "H -2.683 -3.015 1.915", "H -3.651 -0.946 0.879", "H -0.654 -2.177 -2.971", "H 1.022 -2.362 -1.325", "H 1.597 -1.777 -3.534", "H -0.893 1.711 -0.310", "H 1.252 1.064 -2.178", "H 0.834 2.779 0.857", "H 1.454 2.408 -2.927", "H 0.891 2.716 -0.691", "H -0.832 0.430 -1.170"], "intermediate 3": ["F -1.562 3.035 -1.658", "Si -0.952 1.469 -1.401", "Ge 0.142 1.958 0.672", "Ge -3.061 0.352 -1.617", "Ge 2.524 -1.416 2.075", "F 0.009 1.546 -2.737", "O 2.489 -0.653 -1.219", "O -0.928 -1.985 0.759", "O -0.166 -0.449 -1.298", "H -0.216 0.915 1.751", "H 1.676 1.933 0.499", "H -0.249 3.352 1.213", "H -3.328 -0.551 -0.393", "H -3.081 -0.554 -2.867", "H -4.237 1.347 -1.731", "H 1.055 -1.851 2.579", "H 3.264 -2.506 2.987", "H 2.649 -0.240 3.154", "H 2.899 0.223 -1.291", "H 2.608 -0.902 -0.258", "H -1.699 -1.583 1.189", "H -0.462 -1.010 -0.525", "H -0.210 -1.925 1.425", "H 0.836 -0.503 -1.308"], "saddle 2": ["F -0.068 0.596 3.031", "Si -0.582 0.464 1.365", "Ge 0.107 2.742 1.032", "Ge 0.851 -1.448 1.104", "Ge -2.527 -2.381 -1.119", "F -2.125 0.160 1.895", "O 2.986 1.081 -0.725", "O 0.675 0.720 -2.203", "O -1.286 0.357 -0.348", "H -0.709 3.690 1.947", "H -0.045 3.275 -0.412", "H 1.592 2.950 1.428", "H 0.902 -2.040 -0.323", "H 2.314 -1.108 1.493", "H 0.424 -2.598 2.053", "H -1.880 -3.137 -2.346", "H -4.052 -2.523 -1.508", "H -2.432 -3.528 -0.038", "H -1.809 -0.715 -0.658", "H 3.085 0.354 -0.089", "H 1.508 0.834 -1.684", "H 2.880 1.869 -0.167", "H 0.789 -0.120 -2.673", "H -0.599 0.508 -1.053"], "the products' complex": ["F 1.070 0.287 1.739", "Si 0.890 -0.829 0.349", "Ge 1.528 0.982 -1.100", "Ge 2.539 -2.234 1.390", "Ge -2.721 -0.353 -2.378", "F 0.691 -1.927 -0.998", "O -2.331 1.252 1.199", "O -0.736 -1.015 0.795", "O -0.033 2.752 1.992", "H 2.950 1.499 -0.753", "H 1.560 0.630 -2.609", "H 0.601 2.216 -0.960", "H 3.921 -1.534 1.460", "H 2.784 -3.593 0.686", "H 2.171 -2.564 2.861", "H -1.410 0.434 -2.231", "H -3.895 0.491 -1.854", "H -2.633 -1.662 -1.572", "H -1.647 1.893 1.483", "H -1.218 -1.603 0.194", "H -2.957 -0.690 -3.862", "H -1.812 0.432 1.046", "H 0.429 1.888 1.914", "H 0.258 3.247 1.210"], "saddle 3": ["F -0.978 0.269 1.409", "Si 0.671 0.297 1.482", "Ge 1.756 2.395 1.074", "Ge 1.768 -1.828 1.640", "Ge -1.165 -2.316 -1.479", "F 0.622 0.513 3.183", "O -1.025 2.138 -1.580", "O -3.449 0.772 -1.290", "O 0.512 0.096 -0.488", "H 2.542 2.914 2.300", "H 0.705 3.472 0.712", "H 2.740 2.313 -0.114", "H 0.739 -2.940 1.952", "H 2.492 -2.230 0.336", "H 2.812 -1.848 2.781", "H -2.709 -2.031 -1.706", "H -1.297 -3.597 -0.565", "H -0.854 -3.021 -2.857", "H -0.113 -0.851 -0.879", "H -0.429 1.441 -1.220", "H -2.611 1.280 -1.384", "H -0.921 2.880 -0.964", "H -3.177 -0.156 -1.393", "H 1.368 0.039 -0.948"]}, "run_times": ["search by a learned potential (OrbMol-v2) plus a model of solvation (24 atoms): 813 s on 32 vCPUs (AMD EPYC).", "convergence of saddles, with the descents to their ends, by B3LYP-D4 in C-PCM water, in PySCF, 8 runs (24 atoms): 466 to 1,724 s each on 8 vCPUs (AMD EPYC, Intel Xeon).", "relaxation of the lowest candidates by B3LYP-D4 in C-PCM water, in PySCF, 7 runs (14 to 24 atoms): 47 to 583 s each on 8 vCPUs (AMD EPYC, Intel Xeon).", "vibrations by B3LYP-D4 in C-PCM water, in PySCF, 11 runs (14 to 24 atoms): 183 to 1,117 s each on 16 vCPUs (AMD EPYC, Intel Xeon).", "def2-TZVPD single points in PySCF, in four functionals in SMD water, and in ωB97M-V also in C-PCM and a vacuum, 17 runs (2 to 24 atoms): 11 to 1,324 s each on 4 vCPUs (AMD EPYC, Intel Xeon).", "search by a learned potential (OrbMol-v2) plus a model of solvation, 3 runs (10 to 14 atoms): 29 to 170 s each on 16 vCPUs (AMD EPYC, Intel Xeon).", "relaxation of the lowest candidates by B3LYP-D4 in C-PCM water, in PySCF, 4 runs (2 to 11 atoms): 12 to 149 s each on 4 vCPUs (AMD EPYC, Intel Xeon).", "vibrations by B3LYP-D4 in C-PCM water, in PySCF, 4 runs (2 to 11 atoms): 7 to 388 s each on 4 vCPUs (AMD EPYC, Intel Xeon).", "search by a learned potential (OrbMol-v2) plus a model of solvation, 2 runs (2 to 5 atoms): 11 to 15 s each on 4 vCPUs (AMD EPYC)."]}